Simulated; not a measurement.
{"formula": "Ca3Al4Si6", "space_group": "P-3m1", "property": "optical response and colour of a metal", "method": {"name": "r²SCAN", "program": "dft", "known_error": "In our tests on 21 metals, its reflectance near 633 nm missed the measured one by 4 percentage points in the median, but by 19 to 28 in copper, TiN and AuAl₂, and in an earlier test by 38 in VN."}, "notes": ["The spectrum is that of independent particles, without local fields or spin–orbit coupling. The free electrons' damping isn't calculated, but taken as 0.1 eV. The transitions between bands are smeared by 0.1 eV, and their lifetimes, which would smooth peaks and dips, are left out.", "A reflectance is a flat surface's at normal incidence, and the colour is that of its mirror reflection in daylight. They and ε are means over polarisations. The film is free-standing and has that mean ε, and the sunlight is AM1.5G. The sphere is far smaller than the wavelength, and a value for a range is a mean over photon energy.", "The lowest plasmon is taken as the first energy at which ε₁ rises through zero with an ε₂ under 2, or under 5 if that zero is sharp. The strongest peak of energy loss can lie far higher. Over 8 eV ε₁ often grazes zero, so the plasmon can be many eV wide, and another zero could have counted. Its energy hasn't been tested against measurement."], "structure": {"cell": {"a": 4.091, "c": 18.873}, "sites": [["Ca", "1a", 0, 0, 0], ["Ca", "2c", 0, 0, 0.3772], ["Al", "2d", "1/3", "2/3", 0.141], ["Al", "2d", "1/3", "2/3", 0.7625], ["Si", "2d", "1/3", "2/3", 0.2779], ["Si", "2d", "1/3", "2/3", 0.5184], ["Si", "2d", "1/3", "2/3", 0.8995]], "relaxed_in": "r²SCAN", "starting_structure": "a calculated one, made by putting other elements into a structure from the Materials Project or the Crystallography Open Database and relaxing it with the learned potential PET-OMat"}, "values": {"unscreened_plasma_energy_of_free_electrons_eV": 2.25, "least_unscreened_plasma_energy_over_polarisations_eV": 0.41, "polarisation_of_plasmon_and_onset": "across c", "lowest_plasmon_eV": 14.68, "interband_onset_eV": null, "reflectance_percent": {"450 nm": 48, "550 nm": 43, "633 nm": 42, "650 nm": 42}, "permittivity_at_633_nm": {"ε1": 17, "ε2": 11}, "interband_ε2": {"0.5 eV": 4.3, "0.75 eV": 4.8, "1 eV": 8.1, "1.25 eV": 6.3, "1.5 eV": 6.8, "2 eV": 11, "3 eV": 23, "5 eV": 9.7}, "colour_CIELAB": {"L*": 72, "a*": 1, "b*": -5, "C*": 5}, "sunlight_absorbed_by_an_opaque_piece_percent": 59, "daylight_through_a_10_nm_film_percent": 29, "width_of_hyperbolic_range_eV": 0.23, "absorption_of_a_small_sphere_in_water_um2_per_um3": {"400 to 700 nm": 6.1, "700 to 1350 nm": 2.9}, "mean_interband_ε2_from_800_to_2500_nm": 6.3}, "ground_state": {"method": "r²SCAN", "program": "dft", "energy_above_hull_meV_per_atom": 17, "magnetic_order": "none"}, "notes_on_the_results": {"notes": ["The free electrons' plasma energy is 2.25 eV (2.7 across c and 0.4 along c). The plasmon is given for light polarised across c, where the crystal conducts best. That polarisation's ε₁ first rises through zero at 0.63 eV, but with an ε₂ of 4.9 that is too damped to count as a plasmon. With such a loss a zero counts only if its width is under a fifth of its energy, and this one's width is 0.15 eV, which depends on the assumed damping. The lowest zero that is sharp, or has little loss, is the plasmon at 14.68 eV.", "Up to 8 eV, the mean ε₂ of the transitions between bands has local peaks of 8.5 at 1.0 eV and 26 at 3.3 eV. For light polarised across c, the ε₂ of the transitions between bands is already over 1 at 0.3 eV, the lowest energy that is looked at, so no onset is given. A clear window, in which it stays under 1 just above the plasmon, is looked for only where the plasmon lies under 5 eV.", "At 633 nm, depending on the polarisation, it reflects 39% across c and 47% along c, a contrast of 8 points.", "Between 0.5 and 5 eV, a small sphere of it in water absorbs with its most prominent peak at 0.60 eV, where its cross-section for each volume is 7.5 μm² per μm³ and ε is −2.3 + 5.6i for the polarisation that absorbs most. By 5 eV that cross-section has risen further, to 43. The sphere's plasmon needs ε₁ near −3.5 and a small ε₂.", "From 0.3 eV, the lowest energy that is looked at, to 0.53 eV the crystal is hyperbolic: ε₁ is negative for one polarisation and positive for another, and in both larger in size than ε₂. The loss matters least at 0.33 eV, where ε is −46 + 21i across c and 25 + 5.2i along c. Its upper end is set by the negative ε₁, and just beyond it ε is −6.8 + 7.1i across c."]}, "run_times": {"this_property": ["r²SCAN single point with independent-particle optics (13 atoms, 324 k-points, 127 bands, k·p interpolation between the k-points): 87 s on 4 vCPUs (AMD EPYC)."]}}